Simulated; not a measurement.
{"material": "amorphous B₀.₇Al₀.₃O₁.₅ on 4H-SiC", "family": "amorphous insulators on GaN and silicon carbide", "design": {"channel": "4H-SiC", "host": "B", "guest": "Al", "share": 0.3, "nitrogen": 0}, "what": "one periodic stack of amorphous B₀.₇Al₀.₃O₁.₅ and 4H-SiC(0001), with two interfaces", "formula": "Al15B35C120H24O87Si120", "method": "Quenched from the melt with the learned potential PET-MAD, and partly relaxed in r²SCAN with the channel's inner planes held. The barriers use this stack's line-up, HSE06 edges for the channel, and dielectric-dependent PBE0 edges for the vibrating glass. The channel is two mirrored halves, whose backs are capped with hydrogen and face each other across a gap.", "check_against_measurements": {"summary": "Barriers for holes were compared with 18 photoemission values from three groups, mostly of simple oxides on GaN. A change of insulator within one group's values was 0.63 eV off, against 1.03 eV for predicting no change, but among the metal oxides alone it was hardly better than predicting no change. Barriers for electrons failed the same check (1.6 eV off, no better than no change), and oxynitrides, the interface's own dipole and the other properties are unchecked.", "properties": {"barrier for holes": {"bar": "missed, with an error in a change of 0.63 eV, where 0.5 was allowed and predicting no change gives 1.03", "least_change_taken_as_resolved": "0.65 eV"}}, "failed": {"barrier for electrons": "an error in a change of 1.63 eV, against a bar of 0.50 and 1.60 for predicting no change"}}, "known_limit": "Against 12 measured cases on GaN and SiC, ten of this method's conduction edges were within about 0.8 eV, as often high as low. MgO's was about 3 eV too low, and that of an oxide of Al and Ti 1.5 eV too high. So a change in the barrier for electrons between insulators was no better than predicting none.", "caveats": ["By our own rule, a cell is partly crystallised if its cations' strongest Bragg peak is over half a perfect crystal's. Glassy ones have 0.15 to 0.4 of it, and some lie between.", "The hybrid's gaps of these glasses can miss those of real films by about 2 eV either way. Silica's is 9.9 eV against a measured 8.9 (Afanas'ev and Stesmans, 2000), and MgO's barriers on GaN are 2.3 eV for holes and 0.1 for electrons, against a measured 1.2 and 2.8 (Supardan and colleagues, 2019)."], "quench_ps": 13.8, "partly_crystallised": false, "strongest_bragg_peak_of_the_cations": 0.168, "barriers_ev": {"electrons": 2.107, "holes": 3.999}, "r2scan_gap_at_one_k_point_ev": 1.392, "largest_force_left_ev_angstrom": 0.083, "structure_from_learned_potential": {"lattice_angstrom": [[9.228, 5.328, 0.0], [-9.228, 5.328, 0.0], [0.0, 0.0, 48.877]], "sites_fractional": [["Si", 0.9958, 0.5007, 0.5612], ["Si", 0.1657, 0.8392, 0.5611], ["Si", 0.0063, 0.0017, 0.5594], ["Si", 0.1646, 0.3351, 0.5617], ["Si", 0.3379, 0.6672, 0.5608], ["Si", 0.3395, 0.1732, 0.5595], ["Si", 0.4976, 0.5056, 0.5601], ["Si", 0.6719, 0.8407, 0.5592], ["Si", 0.4995, 0.0022, 0.5608], ["Si", 0.6672, 0.3385, 0.5599], ["Si", 0.8322, 0.6724, 0.5598], ["Si", 0.8334, 0.1635, 0.5601], ["C", 0.1683, 0.6697, 0.5501], ["C", 0.3339, 0.002, 0.5476], ["C", 0.1701, 0.1715, 0.5479], ["C", 0.3299, 0.4992, 0.5472], ["C", 0.5016, 0.8366, 0.5477], ["C", 0.5034, 0.3411, 0.5473], ["C", 0.6655, 0.6706, 0.5476], ["C", 0.8395, 0.0026, 0.5467], ["C", 0.6675, 0.1695, 0.5483], ["C", 0.8325, 0.5045, 0.5475], ["C", 0.0001, 0.8338, 0.5467], ["C", 0.9983, 0.3339, 0.5485], ["Si", 0.167, 0.6674, 0.51], ["Si", 0.3333, 0.9999, 0.5092], ["Si", 0.1672, 0.168, 0.5092], ["Si", 0.3322, 0.4993, 0.509], ["Si", 0.4999, 0.8339, 0.5091], ["Si", 0.5006, 0.335, 0.5089], ["Si", 0.6663, 0.6672, 0.5089], ["Si", 0.8347, 0.0005, 0.5086], ["Si", 0.6667, 0.1671, 0.5093], ["Si", 0.8331, 0.5007, 0.509], ["Si", 0.9999, 0.8331, 0.5087], ["Si", 0.9997, 0.3333, 0.5095], ["C", 0.1667, 0.5, 0.4964], ["C", 0.3333, 0.8333, 0.4964], ["C", 0.1667, 1.0, 0.4964], ["C", 0.3333, 0.3333, 0.4964], ["C", 0.5, 0.6667, 0.4964], ["C", 0.5, 0.1667, 0.4964], ["C", 0.6667, 0.5, 0.4964], ["C", 0.8333, 0.8333, 0.4964], ["C", 0.6667, 1.0, 0.4964], ["C", 0.8333, 0.3333, 0.4964], ["C", 0.0, 0.6667, 0.4964], ["C", 0.0, 0.1667, 0.4964], ["Si", 0.1667, 0.5, 0.4577], ["Si", 0.3333, 0.8333, 0.4577], ["Si", 0.1667, 1.0, 0.4577], ["Si", 0.3333, 0.3333, 0.4577], ["Si", 0.5, 0.6667, 0.4577], ["Si", 0.5, 0.1667, 0.4577], ["Si", 0.6667, 0.5, 0.4577], ["Si", 0.8333, 0.8333, 0.4577], ["Si", 0.6667, 1.0, 0.4577], ["Si", 0.8333, 0.3333, 0.4577], ["Si", 0.0, 0.6667, 0.4577], ["Si", 0.0, 0.1667, 0.4577], ["C", 0.1667, 0.6667, 0.4447], ["C", 0.3333, 0.0, 0.4447], ["C", 0.1667, 0.1667, 0.4447], ["C", 0.3333, 0.5, 0.4447], ["C", 0.5, 0.8333, 0.4447], ["C", 0.5, 0.3333, 0.4447], ["C", 0.6667, 0.6667, 0.4447], ["C", 0.8333, 0.0, 0.4447], ["C", 0.6667, 0.1667, 0.4447], ["C", 0.8333, 0.5, 0.4447], ["C", 0.0, 0.8333, 0.4447], ["C", 0.0, 0.3333, 0.4447], ["Si", 0.1667, 0.6667, 0.4061], ["Si", 0.3333, 0.0, 0.4061], ["Si", 0.1667, 0.1667, 0.4061], ["Si", 0.3333, 0.5, 0.4061], ["Si", 0.5, 0.8333, 0.4061], ["Si", 0.5, 0.3333, 0.4061], ["Si", 0.6667, 0.6667, 0.4061], ["Si", 0.8333, 0.0, 0.4061], ["Si", 0.6667, 0.1667, 0.4061], ["Si", 0.8333, 0.5, 0.4061], ["Si", 0.0, 0.8333, 0.4061], ["Si", 0.0, 0.3333, 0.4061], ["C", 1.0, 0.5, 0.3934], ["C", 0.1667, 0.8333, 0.3934], ["C", 0.0, 0.0, 0.3934], ["C", 0.1667, 0.3333, 0.3934], ["C", 0.3333, 0.6667, 0.3934], ["C", 0.3333, 0.1667, 0.3934], ["C", 0.5, 0.5, 0.3934], ["C", 0.6667, 0.8333, 0.3934], ["C", 0.5, 1.0, 0.3934], ["C", 0.6667, 0.3333, 0.3934], ["C", 0.8333, 0.6667, 0.3934], ["C", 0.8333, 0.1667, 0.3934], ["Si", 1.0, 0.5, 0.3546], ["Si", 0.1667, 0.8333, 0.3546], ["Si", 0.0, 0.0, 0.3546], ["Si", 0.1667, 0.3333, 0.3546], ["Si", 0.3333, 0.6667, 0.3546], ["Si", 0.3333, 0.1667, 0.3546], ["Si", 0.5, 0.5, 0.3546], ["Si", 0.6667, 0.8333, 0.3546], ["Si", 0.5, 1.0, 0.3546], ["Si", 0.6667, 0.3333, 0.3546], ["Si", 0.8333, 0.6667, 0.3546], ["Si", 0.8333, 0.1667, 0.3546], ["C", 0.1667, 0.6667, 0.3417], ["C", 0.3333, 0.0, 0.3417], ["C", 0.1667, 0.1667, 0.3417], ["C", 0.3333, 0.5, 0.3417], ["C", 0.5, 0.8333, 0.3417], ["C", 0.5, 0.3333, 0.3417], ["C", 0.6667, 0.6667, 0.3417], ["C", 0.8333, 0.0, 0.3417], ["C", 0.6667, 0.1667, 0.3417], ["C", 0.8333, 0.5, 0.3417], ["C", 0.0, 0.8333, 0.3417], ["C", 0.0, 0.3333, 0.3417], ["H", 0.1667, 0.6667, 0.3198], ["H", 0.3333, 0.0, 0.3198], ["H", 0.1667, 0.1667, 0.3198], ["H", 0.3333, 0.5, 0.3198], ["H", 0.5, 0.8333, 0.3198], ["H", 0.5, 0.3333, 0.3198], ["H", 0.6667, 0.6667, 0.3198], ["H", 0.8333, 0.0, 0.3198], ["H", 0.6667, 0.1667, 0.3198], ["H", 0.8333, 0.5, 0.3198], ["H", 0.0, 0.8333, 0.3198], ["H", 0.0, 0.3333, 0.3198], ["Si", 0.996, 0.4933, 0.9985], ["Si", 0.161, 0.8316, 0.9987], ["Si", 0.0037, 0.0069, 0.9998], ["Si", 0.1646, 0.3304, 0.0002], ["Si", 0.3311, 0.6673, 0.9995], ["Si", 0.3425, 0.1728, 0.9986], ["Si", 0.5009, 0.5041, 0.9992], ["Si", 0.6662, 0.8372, 0.0004], ["Si", 0.5023, 0.0002, 0.9988], ["Si", 0.6637, 0.335, 0.0002], ["Si", 0.8377, 0.6721, 0.9994], ["Si", 0.8338, 0.1681, 0.0025], ["C", 0.1626, 0.6653, 0.0116], ["C", 0.3331, 0.9994, 0.0107], ["C", 0.1722, 0.1682, 0.0124], ["C", 0.3309, 0.4991, 0.0123], ["C", 0.4989, 0.8341, 0.0134], ["C", 0.5007, 0.3381, 0.0133], ["C", 0.6693, 0.6703, 0.0122], ["C", 0.8347, 0.0006, 0.0133], ["C", 0.6658, 0.1685, 0.0133], ["C", 0.8332, 0.5019, 0.0119], ["C", 0.0009, 0.8387, 0.0129], ["C", 0.0012, 0.333, 0.0139], ["Si", 0.1658, 0.6664, 0.0507], ["Si", 0.3332, 0.9996, 0.0505], ["Si", 0.1682, 0.167, 0.0513], ["Si", 0.3327, 0.4996, 0.0511], ["Si", 0.4996, 0.8336, 0.0515], ["Si", 0.4998, 0.3343, 0.0515], ["Si", 0.6672, 0.6672, 0.0511], ["Si", 0.8335, 0.9995, 0.0518], ["Si", 0.6661, 0.1669, 0.0516], ["Si", 0.8333, 0.5003, 0.0509], ["Si", 0.0002, 0.8346, 0.0514], ["Si", 0.0007, 0.3339, 0.0519], ["C", 0.1667, 0.5, 0.0643], ["C", 0.3333, 0.8333, 0.0643], ["C", 0.1667, 1.0, 0.0643], ["C", 0.3333, 0.3333, 0.0643], ["C", 0.5, 0.6667, 0.0643], ["C", 0.5, 0.1667, 0.0643], ["C", 0.6667, 0.5, 0.0643], ["C", 0.8333, 0.8333, 0.0643], ["C", 0.6667, 1.0, 0.0643], ["C", 0.8333, 0.3333, 0.0643], ["C", 0.0, 0.6667, 0.0643], ["C", 0.0, 0.1667, 0.0643], ["Si", 0.1667, 0.5, 0.103], ["Si", 0.3333, 0.8333, 0.103], ["Si", 0.1667, 1.0, 0.103], ["Si", 0.3333, 0.3333, 0.103], ["Si", 0.5, 0.6667, 0.103], ["Si", 0.5, 0.1667, 0.103], ["Si", 0.6667, 0.5, 0.103], ["Si", 0.8333, 0.8333, 0.103], ["Si", 0.6667, 1.0, 0.103], ["Si", 0.8333, 0.3333, 0.103], ["Si", 0.0, 0.6667, 0.103], ["Si", 0.0, 0.1667, 0.103], ["C", 0.1667, 0.6667, 0.1159], ["C", 0.3333, 0.0, 0.1159], ["C", 0.1667, 0.1667, 0.1159], ["C", 0.3333, 0.5, 0.1159], ["C", 0.5, 0.8333, 0.1159], ["C", 0.5, 0.3333, 0.1159], ["C", 0.6667, 0.6667, 0.1159], ["C", 0.8333, 0.0, 0.1159], ["C", 0.6667, 0.1667, 0.1159], ["C", 0.8333, 0.5, 0.1159], ["C", 0.0, 0.8333, 0.1159], ["C", 0.0, 0.3333, 0.1159], ["Si", 0.1667, 0.6667, 0.1546], ["Si", 0.3333, 0.0, 0.1546], ["Si", 0.1667, 0.1667, 0.1546], ["Si", 0.3333, 0.5, 0.1546], ["Si", 0.5, 0.8333, 0.1546], ["Si", 0.5, 0.3333, 0.1546], ["Si", 0.6667, 0.6667, 0.1546], ["Si", 0.8333, 0.0, 0.1546], ["Si", 0.6667, 0.1667, 0.1546], ["Si", 0.8333, 0.5, 0.1546], ["Si", 0.0, 0.8333, 0.1546], ["Si", 0.0, 0.3333, 0.1546], ["C", 1.0, 0.5, 0.1673], ["C", 0.1667, 0.8333, 0.1673], ["C", 0.0, 0.0, 0.1673], ["C", 0.1667, 0.3333, 0.1673], ["C", 0.3333, 0.6667, 0.1673], ["C", 0.3333, 0.1667, 0.1673], ["C", 0.5, 0.5, 0.1673], ["C", 0.6667, 0.8333, 0.1673], ["C", 0.5, 1.0, 0.1673], ["C", 0.6667, 0.3333, 0.1673], ["C", 0.8333, 0.6667, 0.1673], ["C", 0.8333, 0.1667, 0.1673], ["Si", 1.0, 0.5, 0.2061], ["Si", 0.1667, 0.8333, 0.2061], ["Si", 0.0, 0.0, 0.2061], ["Si", 0.1667, 0.3333, 0.2061], ["Si", 0.3333, 0.6667, 0.2061], ["Si", 0.3333, 0.1667, 0.2061], ["Si", 0.5, 0.5, 0.2061], ["Si", 0.6667, 0.8333, 0.2061], ["Si", 0.5, 1.0, 0.2061], ["Si", 0.6667, 0.3333, 0.2061], ["Si", 0.8333, 0.6667, 0.2061], ["Si", 0.8333, 0.1667, 0.2061], ["C", 0.1667, 0.6667, 0.219], ["C", 0.3333, 0.0, 0.219], ["C", 0.1667, 0.1667, 0.219], ["C", 0.3333, 0.5, 0.219], ["C", 0.5, 0.8333, 0.219], ["C", 0.5, 0.3333, 0.219], ["C", 0.6667, 0.6667, 0.219], ["C", 0.8333, 0.0, 0.219], ["C", 0.6667, 0.1667, 0.219], ["C", 0.8333, 0.5, 0.219], ["C", 0.0, 0.8333, 0.219], ["C", 0.0, 0.3333, 0.219], ["H", 0.1667, 0.6667, 0.2409], ["H", 0.3333, 0.0, 0.2409], ["H", 0.1667, 0.1667, 0.2409], ["H", 0.3333, 0.5, 0.2409], ["H", 0.5, 0.8333, 0.2409], ["H", 0.5, 0.3333, 0.2409], ["H", 0.6667, 0.6667, 0.2409], ["H", 0.8333, 0.0, 0.2409], ["H", 0.6667, 0.1667, 0.2409], ["H", 0.8333, 0.5, 0.2409], ["H", 0.0, 0.8333, 0.2409], ["H", 0.0, 0.3333, 0.2409], ["O", 0.7367, 0.8549, 0.7446], ["O", 0.9411, 0.95, 0.8979], ["O", 0.0412, 0.7828, 0.8025], ["B", 0.2928, 0.9727, 0.8455], ["B", 0.4741, 0.3658, 0.6598], ["O", 0.5068, 0.5265, 0.9663], ["O", 0.6815, 0.1133, 0.7353], ["O", 0.7737, 0.3955, 0.8336], ["O", 0.7945, 0.6944, 0.8116], ["O", 0.7568, 0.2027, 0.9275], ["B", 0.0485, 0.1656, 0.9538], ["B", 0.4371, 0.6025, 0.6075], ["O", 0.8243, 0.6831, 0.5931], ["O", 0.506, 0.6969, 0.9183], ["B", 0.6697, 0.8656, 0.6833], ["B", 0.5599, 0.0436, 0.6204], ["B", 0.8628, 0.3865, 0.816], ["O", 0.8095, 0.9119, 0.6759], ["B", 0.4566, 0.2654, 0.7086], ["O", 0.1933, 0.8384, 0.8555], ["O", 0.8212, 0.1262, 0.8734], ["O", 0.9453, 0.7898, 0.6763], ["O", 0.3431, 0.6691, 0.9667], ["O", 0.1093, 0.2004, 0.6356], ["B", 0.5025, 0.1892, 0.868], ["B", 0.0709, 0.7152, 0.8609], ["Al", 0.8731, 0.0668, 0.9021], ["O", 0.32, 0.0017, 0.8189], ["O", 0.8334, 0.8097, 0.6349], ["O", 0.6396, 0.9502, 0.6999], ["B", 0.0835, 0.7708, 0.7763], ["B", 0.6689, 0.7108, 0.749], ["B", 0.4969, 0.6139, 0.6602], ["O", 0.8184, 0.1289, 0.5933], ["B", 0.1217, 0.962, 0.6061], ["B", 0.8948, 0.5186, 0.7704], ["O", 0.6469, 0.7918, 0.8788], ["B", 0.51, 0.2585, 0.9521], ["O", 0.8719, 0.6094, 0.634], ["O", 0.3677, 0.079, 0.8644], ["O", 0.4567, 0.628, 0.6343], ["Al", 0.9257, 0.6217, 0.6704], ["O", 0.812, 0.444, 0.891], ["O", 0.5009, 0.0053, 0.594], ["B", 0.2105, 0.1603, 0.6368], ["O", 0.3752, 0.194, 0.9652], ["O", 0.4693, 0.4838, 0.6704], ["B", 0.8655, 0.8366, 0.6632], ["O", 0.9682, 0.4895, 0.5936], ["O", 0.613, 0.1566, 0.8779], ["O", 0.0082, 0.4387, 0.9131], ["O", 0.575, 0.3046, 0.7252], ["O", 0.1987, 0.1994, 0.7606], ["O", 0.6884, 0.1861, 0.6883], ["O", 0.0513, 0.2674, 0.7828], ["Al", 0.6751, 0.2767, 0.9083], ["O", 0.6396, 0.3257, 0.967], ["O", 0.3242, 0.2221, 0.719], ["O", 0.3617, 0.1854, 0.5919], ["Al", 0.4933, 0.2558, 0.6177], ["B", 0.6705, 0.0868, 0.7061], ["O", 0.6528, 0.844, 0.9665], ["B", 0.5585, 0.7211, 0.7923], ["O", 0.6637, 0.3459, 0.5943], ["B", 0.9223, 0.2145, 0.7951], ["O", 0.7771, 0.4163, 0.7547], ["O", 0.0819, 0.404, 0.6364], ["O", 0.8411, 0.3596, 0.6449], ["Al", 0.7276, 0.4886, 0.7244], ["O", 0.546, 0.8398, 0.7907], ["Al", 0.6287, 0.0133, 0.804], ["O", 0.8649, 0.6945, 0.966], ["O", 0.5582, 0.7323, 0.6766], ["O", 0.5233, 0.2583, 0.9247], ["O", 0.9977, 0.7991, 0.9253], ["O", 0.1767, 0.0203, 0.6311], ["O", 0.9252, 0.4863, 0.7951], ["O", 0.6774, 0.612, 0.8546], ["Al", 0.3533, 0.018, 0.7849], ["O", 0.782, 0.4856, 0.6902], ["O", 0.5495, 0.3309, 0.8667], ["B", 0.6746, 0.6582, 0.8272], ["B", 0.7247, 0.9944, 0.6053], ["B", 0.61, 0.8102, 0.9057], ["Al", 0.6788, 0.0325, 0.9491], ["B", 0.0714, 0.2018, 0.7597], ["O", 0.6378, 0.0442, 0.8382], ["O", 0.562, 0.6671, 0.8185], ["O", 0.8008, 0.0879, 0.7853], ["O", 0.0472, 0.5579, 0.6665], ["O", 0.4906, 0.5234, 0.5937], ["O", 0.0303, 0.9991, 0.5926], ["B", 0.3041, 0.1947, 0.7469], ["B", 0.9969, 0.77, 0.9526], ["O", 0.135, 0.299, 0.9664], ["O", 0.9931, 0.1829, 0.929], ["O", 0.6926, 0.6218, 0.7324], ["O", 0.6864, 0.8658, 0.5925], ["O", 0.9422, 0.6778, 0.8461], ["B", 0.9954, 0.4386, 0.6511], ["B", 0.7036, 0.7045, 0.8777], ["O", 0.2149, 0.8697, 0.7672], ["O", 0.0117, 0.0344, 0.9656], ["O", 0.5724, 0.6481, 0.7706], ["O", 0.3559, 0.2632, 0.6407], ["Al", 0.4954, 0.6731, 0.9531], ["Al", 0.7887, 0.0317, 0.7493], ["B", 0.9122, 0.8208, 0.9076], ["O", 0.5366, 0.1359, 0.6351], ["O", 0.5521, 0.0972, 0.7837], ["Al", 0.605, 0.2143, 0.7542], ["O", 0.9784, 0.4611, 0.9663], ["O", 0.653, 0.9963, 0.6284], ["O", 0.6037, 0.3956, 0.6429], ["Al", 0.7299, 0.4693, 0.8608], ["O", 0.3626, 0.6585, 0.5936], ["O", 0.1283, 0.8193, 0.9654], ["Al", 0.8242, 0.447, 0.6151], ["B", 0.1135, 0.3152, 0.6222], ["B", 0.8431, 0.7063, 0.6208], ["O", 0.7922, 0.6949, 0.8964], ["B", 0.6971, 0.1059, 0.8624], ["Al", 0.679, 0.3139, 0.6685], ["O", 0.4887, 0.2763, 0.6815], ["O", 0.1582, 0.341, 0.5951], ["O", 0.1562, 0.8645, 0.5943], ["O", 0.984, 0.6536, 0.7597], ["O", 0.9701, 0.141, 0.7403], ["Al", 0.9374, 0.323, 0.9419], ["B", 0.929, 0.7191, 0.8198], ["O", 0.0619, 0.6197, 0.88], ["O", 0.8361, 0.1594, 0.9692], ["B", 0.9657, 0.5025, 0.8956], ["O", 0.8957, 0.2779, 0.8168], ["O", 0.5235, 0.0087, 0.9657], ["O", 0.3981, 0.1631, 0.7609], ["O", 0.6929, 0.947, 0.9171]]}, "structure_after_r2scan": {"lattice_angstrom": [[9.228, 5.328, 0.0], [-9.228, 5.328, 0.0], [0.0, 0.0, 48.877]], "sites_fractional": [["Si", 0.9957, 0.4973, 0.5613], ["Si", 0.1649, 0.8362, 0.5611], ["Si", 0.0056, 0.9991, 0.5596], ["Si", 0.1638, 0.3324, 0.5616], ["Si", 0.3378, 0.6651, 0.5613], ["Si", 0.3376, 0.1705, 0.5596], ["Si", 0.4973, 0.5032, 0.5603], ["Si", 0.6717, 0.839, 0.5598], ["Si", 0.4984, 0.0006, 0.5609], ["Si", 0.6659, 0.3354, 0.5599], ["Si", 0.8325, 0.6688, 0.5601], ["Si", 0.8331, 0.1619, 0.5601], ["C", 0.168, 0.6673, 0.5505], ["C", 0.3331, 1.0, 0.5478], ["C", 0.1689, 0.1693, 0.5479], ["C", 0.3297, 0.4974, 0.5476], ["C", 0.5012, 0.835, 0.5482], ["C", 0.5024, 0.3387, 0.5475], ["C", 0.6659, 0.6688, 0.5482], ["C", 0.8388, 0.0006, 0.5469], ["C", 0.6669, 0.1674, 0.5484], ["C", 0.8322, 0.5016, 0.5477], ["C", 0.9991, 0.8311, 0.5469], ["C", 0.9981, 0.3317, 0.5484], ["Si", 0.1671, 0.6669, 0.5101], ["Si", 0.3331, 0.9995, 0.5092], ["Si", 0.167, 0.1675, 0.5092], ["Si", 0.3322, 0.4989, 0.5092], ["Si", 0.4999, 0.8335, 0.5093], ["Si", 0.5005, 0.3347, 0.5089], ["Si", 0.6664, 0.6671, 0.5092], ["Si", 0.8347, 0.0001, 0.5087], ["Si", 0.6666, 0.1668, 0.5093], ["Si", 0.8329, 0.5002, 0.5091], ["Si", 0.9997, 0.8326, 0.5088], ["Si", 0.9996, 0.3327, 0.5094], ["C", 0.1667, 0.5, 0.4964], ["C", 0.3333, 0.8333, 0.4964], ["C", 0.1667, 1.0, 0.4964], ["C", 0.3333, 0.3333, 0.4964], ["C", 0.5, 0.6667, 0.4964], ["C", 0.5, 0.1667, 0.4964], ["C", 0.6667, 0.5, 0.4964], ["C", 0.8333, 0.8333, 0.4964], ["C", 0.6667, 1.0, 0.4964], ["C", 0.8333, 0.3333, 0.4964], ["C", 0.0, 0.6667, 0.4964], ["C", 0.0, 0.1667, 0.4964], ["Si", 0.1667, 0.5, 0.4577], ["Si", 0.3333, 0.8333, 0.4577], ["Si", 0.1667, 1.0, 0.4577], ["Si", 0.3333, 0.3333, 0.4577], ["Si", 0.5, 0.6667, 0.4577], ["Si", 0.5, 0.1667, 0.4577], ["Si", 0.6667, 0.5, 0.4577], ["Si", 0.8333, 0.8333, 0.4577], ["Si", 0.6667, 1.0, 0.4577], ["Si", 0.8333, 0.3333, 0.4577], ["Si", 0.0, 0.6667, 0.4577], ["Si", 0.0, 0.1667, 0.4577], ["C", 0.1667, 0.6667, 0.4447], ["C", 0.3333, 0.0, 0.4447], ["C", 0.1667, 0.1667, 0.4447], ["C", 0.3333, 0.5, 0.4447], ["C", 0.5, 0.8333, 0.4447], ["C", 0.5, 0.3333, 0.4447], ["C", 0.6667, 0.6667, 0.4447], ["C", 0.8333, 0.0, 0.4447], ["C", 0.6667, 0.1667, 0.4447], ["C", 0.8333, 0.5, 0.4447], ["C", 0.0, 0.8333, 0.4447], ["C", 0.0, 0.3333, 0.4447], ["Si", 0.1667, 0.6667, 0.4061], ["Si", 0.3333, 0.0, 0.4061], ["Si", 0.1667, 0.1667, 0.4061], ["Si", 0.3333, 0.5, 0.4061], ["Si", 0.5, 0.8333, 0.4061], ["Si", 0.5, 0.3333, 0.4061], ["Si", 0.6667, 0.6667, 0.4061], ["Si", 0.8333, 0.0, 0.4061], ["Si", 0.6667, 0.1667, 0.4061], ["Si", 0.8333, 0.5, 0.4061], ["Si", 0.0, 0.8333, 0.4061], ["Si", 0.0, 0.3333, 0.4061], ["C", 1.0, 0.5, 0.3934], ["C", 0.1667, 0.8333, 0.3934], ["C", 0.0, 0.0, 0.3934], ["C", 0.1667, 0.3333, 0.3934], ["C", 0.3333, 0.6667, 0.3934], ["C", 0.3333, 0.1667, 0.3934], ["C", 0.5, 0.5, 0.3934], ["C", 0.6667, 0.8333, 0.3934], ["C", 0.5, 1.0, 0.3934], ["C", 0.6667, 0.3333, 0.3934], ["C", 0.8333, 0.6667, 0.3934], ["C", 0.8333, 0.1667, 0.3934], ["Si", 1.0, 0.5, 0.3546], ["Si", 0.1667, 0.8333, 0.3546], ["Si", 0.0, 0.0, 0.3546], ["Si", 0.1667, 0.3333, 0.3546], ["Si", 0.3333, 0.6667, 0.3546], ["Si", 0.3333, 0.1667, 0.3546], ["Si", 0.5, 0.5, 0.3546], ["Si", 0.6667, 0.8333, 0.3546], ["Si", 0.5, 1.0, 0.3546], ["Si", 0.6667, 0.3333, 0.3546], ["Si", 0.8333, 0.6667, 0.3546], ["Si", 0.8333, 0.1667, 0.3546], ["C", 0.1667, 0.6667, 0.3417], ["C", 0.3333, 0.0, 0.3417], ["C", 0.1667, 0.1667, 0.3417], ["C", 0.3333, 0.5, 0.3417], ["C", 0.5, 0.8333, 0.3417], ["C", 0.5, 0.3333, 0.3417], ["C", 0.6667, 0.6667, 0.3417], ["C", 0.8333, 0.0, 0.3417], ["C", 0.6667, 0.1667, 0.3417], ["C", 0.8333, 0.5, 0.3417], ["C", 0.0, 0.8333, 0.3417], ["C", 0.0, 0.3333, 0.3417], ["H", 0.1667, 0.6667, 0.3198], ["H", 0.3333, 0.0, 0.3198], ["H", 0.1667, 0.1667, 0.3198], ["H", 0.3333, 0.5, 0.3198], ["H", 0.5, 0.8333, 0.3198], ["H", 0.5, 0.3333, 0.3198], ["H", 0.6667, 0.6667, 0.3198], ["H", 0.8333, 0.0, 0.3198], ["H", 0.6667, 0.1667, 0.3198], ["H", 0.8333, 0.5, 0.3198], ["H", 0.0, 0.8333, 0.3198], ["H", 0.0, 0.3333, 0.3198], ["Si", 0.9937, 0.4894, 0.9985], ["Si", 0.1605, 0.8288, 0.9992], ["Si", 0.0025, 0.0037, 0.0004], ["Si", 0.1632, 0.3273, 0.0004], ["Si", 0.3301, 0.6643, 0.9998], ["Si", 0.3406, 0.1693, 0.9991], ["Si", 0.4996, 0.5005, 0.9998], ["Si", 0.6644, 0.8333, 0.001], ["Si", 0.5011, 0.9972, 0.9991], ["Si", 0.6621, 0.3317, 0.0003], ["Si", 0.837, 0.6696, 0.9997], ["Si", 0.8317, 0.1647, 0.0027], ["C", 0.1614, 0.6621, 0.0115], ["C", 0.3321, 0.9968, 0.0109], ["C", 0.1713, 0.1658, 0.0126], ["C", 0.3296, 0.4962, 0.0125], ["C", 0.4976, 0.8313, 0.0136], ["C", 0.4997, 0.3351, 0.0135], ["C", 0.6686, 0.6675, 0.0123], ["C", 0.8331, 0.9977, 0.0134], ["C", 0.6648, 0.1663, 0.0133], ["C", 0.8317, 0.4991, 0.0118], ["C", 0.0001, 0.8362, 0.0131], ["C", 0.9997, 0.33, 0.0138], ["Si", 0.1655, 0.6655, 0.0507], ["Si", 0.333, 0.9991, 0.0506], ["Si", 0.1682, 0.1666, 0.0513], ["Si", 0.3322, 0.4988, 0.0512], ["Si", 0.4993, 0.8331, 0.0515], ["Si", 0.4997, 0.3338, 0.0516], ["Si", 0.6672, 0.6668, 0.0512], ["Si", 0.8331, 0.9989, 0.0518], ["Si", 0.6659, 0.1666, 0.0516], ["Si", 0.8329, 0.4998, 0.0509], ["Si", 1.0, 0.8342, 0.0515], ["Si", 0.0003, 0.3334, 0.0518], ["C", 0.1667, 0.5, 0.0643], ["C", 0.3333, 0.8333, 0.0643], ["C", 0.1667, 1.0, 0.0643], ["C", 0.3333, 0.3333, 0.0643], ["C", 0.5, 0.6667, 0.0643], ["C", 0.5, 0.1667, 0.0643], ["C", 0.6667, 0.5, 0.0643], ["C", 0.8333, 0.8333, 0.0643], ["C", 0.6667, 1.0, 0.0643], ["C", 0.8333, 0.3333, 0.0643], ["C", 0.0, 0.6667, 0.0643], ["C", 0.0, 0.1667, 0.0643], ["Si", 0.1667, 0.5, 0.103], ["Si", 0.3333, 0.8333, 0.103], ["Si", 0.1667, 1.0, 0.103], ["Si", 0.3333, 0.3333, 0.103], ["Si", 0.5, 0.6667, 0.103], ["Si", 0.5, 0.1667, 0.103], ["Si", 0.6667, 0.5, 0.103], ["Si", 0.8333, 0.8333, 0.103], ["Si", 0.6667, 1.0, 0.103], ["Si", 0.8333, 0.3333, 0.103], ["Si", 0.0, 0.6667, 0.103], ["Si", 0.0, 0.1667, 0.103], ["C", 0.1667, 0.6667, 0.1159], ["C", 0.3333, 0.0, 0.1159], ["C", 0.1667, 0.1667, 0.1159], ["C", 0.3333, 0.5, 0.1159], ["C", 0.5, 0.8333, 0.1159], ["C", 0.5, 0.3333, 0.1159], ["C", 0.6667, 0.6667, 0.1159], ["C", 0.8333, 0.0, 0.1159], ["C", 0.6667, 0.1667, 0.1159], ["C", 0.8333, 0.5, 0.1159], ["C", 0.0, 0.8333, 0.1159], ["C", 0.0, 0.3333, 0.1159], ["Si", 0.1667, 0.6667, 0.1546], ["Si", 0.3333, 0.0, 0.1546], ["Si", 0.1667, 0.1667, 0.1546], ["Si", 0.3333, 0.5, 0.1546], ["Si", 0.5, 0.8333, 0.1546], ["Si", 0.5, 0.3333, 0.1546], ["Si", 0.6667, 0.6667, 0.1546], ["Si", 0.8333, 0.0, 0.1546], ["Si", 0.6667, 0.1667, 0.1546], ["Si", 0.8333, 0.5, 0.1546], ["Si", 0.0, 0.8333, 0.1546], ["Si", 0.0, 0.3333, 0.1546], ["C", 1.0, 0.5, 0.1673], ["C", 0.1667, 0.8333, 0.1673], ["C", 0.0, 0.0, 0.1673], ["C", 0.1667, 0.3333, 0.1673], ["C", 0.3333, 0.6667, 0.1673], ["C", 0.3333, 0.1667, 0.1673], ["C", 0.5, 0.5, 0.1673], ["C", 0.6667, 0.8333, 0.1673], ["C", 0.5, 1.0, 0.1673], ["C", 0.6667, 0.3333, 0.1673], ["C", 0.8333, 0.6667, 0.1673], ["C", 0.8333, 0.1667, 0.1673], ["Si", 1.0, 0.5, 0.2061], ["Si", 0.1667, 0.8333, 0.2061], ["Si", 0.0, 0.0, 0.2061], ["Si", 0.1667, 0.3333, 0.2061], ["Si", 0.3333, 0.6667, 0.2061], ["Si", 0.3333, 0.1667, 0.2061], ["Si", 0.5, 0.5, 0.2061], ["Si", 0.6667, 0.8333, 0.2061], ["Si", 0.5, 1.0, 0.2061], ["Si", 0.6667, 0.3333, 0.2061], ["Si", 0.8333, 0.6667, 0.2061], ["Si", 0.8333, 0.1667, 0.2061], ["C", 0.1667, 0.6667, 0.219], ["C", 0.3333, 0.0, 0.219], ["C", 0.1667, 0.1667, 0.219], ["C", 0.3333, 0.5, 0.219], ["C", 0.5, 0.8333, 0.219], ["C", 0.5, 0.3333, 0.219], ["C", 0.6667, 0.6667, 0.219], ["C", 0.8333, 0.0, 0.219], ["C", 0.6667, 0.1667, 0.219], ["C", 0.8333, 0.5, 0.219], ["C", 0.0, 0.8333, 0.219], ["C", 0.0, 0.3333, 0.219], ["H", 0.1667, 0.6667, 0.2409], ["H", 0.3333, 0.0, 0.2409], ["H", 0.1667, 0.1667, 0.2409], ["H", 0.3333, 0.5, 0.2409], ["H", 0.5, 0.8333, 0.2409], ["H", 0.5, 0.3333, 0.2409], ["H", 0.6667, 0.6667, 0.2409], ["H", 0.8333, 0.0, 0.2409], ["H", 0.6667, 0.1667, 0.2409], ["H", 0.8333, 0.5, 0.2409], ["H", 0.0, 0.8333, 0.2409], ["H", 0.0, 0.3333, 0.2409], ["O", 0.6793, 0.7913, 0.7462], ["O", 0.9414, 0.9443, 0.8976], ["O", 0.003, 0.7269, 0.7995], ["B", 0.2609, 0.9375, 0.8446], ["B", 0.4602, 0.3543, 0.6602], ["O", 0.505, 0.5196, 0.9669], ["O", 0.6447, 0.076, 0.7348], ["O", 0.7673, 0.3419, 0.8335], ["O", 0.7567, 0.6373, 0.8107], ["O", 0.7483, 0.1817, 0.9268], ["B", 0.0476, 0.1597, 0.9541], ["B", 0.436, 0.5966, 0.6079], ["O", 0.8273, 0.6714, 0.5936], ["O", 0.5057, 0.6809, 0.9186], ["B", 0.681, 0.85, 0.6842], ["B", 0.5581, 0.0432, 0.6204], ["B", 0.8471, 0.33, 0.8142], ["O", 0.8179, 0.8943, 0.6763], ["B", 0.4255, 0.225, 0.7077], ["O", 0.1419, 0.8185, 0.8557], ["O", 0.8107, 0.1043, 0.8728], ["O", 0.9304, 0.752, 0.6786], ["O", 0.3424, 0.6639, 0.967], ["O", 0.0967, 0.1859, 0.6348], ["B", 0.4891, 0.1532, 0.8648], ["B", 0.0387, 0.6814, 0.8597], ["Al", 0.8694, 0.0567, 0.9024], ["O", 0.2833, 0.9541, 0.8176], ["O", 0.8472, 0.7979, 0.6356], ["O", 0.6661, 0.9385, 0.7034], ["B", 0.0531, 0.7117, 0.7743], ["B", 0.6163, 0.6489, 0.7513], ["B", 0.4934, 0.6036, 0.6608], ["O", 0.8175, 0.129, 0.5936], ["B", 0.1186, 0.9546, 0.6061], ["B", 0.8657, 0.4611, 0.7689], ["O", 0.6473, 0.767, 0.8792], ["B", 0.5058, 0.2489, 0.9522], ["O", 0.8637, 0.5856, 0.6347], ["O", 0.3548, 0.0384, 0.8625], ["O", 0.455, 0.6188, 0.635], ["Al", 0.9014, 0.5814, 0.6719], ["O", 0.793, 0.4142, 0.8895], ["O", 0.4986, 0.006, 0.5944], ["B", 0.201, 0.1501, 0.6362], ["O", 0.3726, 0.1879, 0.9656], ["O", 0.4571, 0.4723, 0.6718], ["B", 0.8694, 0.8138, 0.664], ["O", 0.9686, 0.4804, 0.5937], ["O", 0.5977, 0.1253, 0.8773], ["O", 0.9921, 0.4216, 0.9135], ["O", 0.5391, 0.2611, 0.7252], ["O", 0.1412, 0.0916, 0.757], ["O", 0.6467, 0.1406, 0.6867], ["O", 0.019, 0.1864, 0.7797], ["Al", 0.6604, 0.2481, 0.9077], ["O", 0.6359, 0.3185, 0.9669], ["O", 0.2884, 0.1645, 0.7171], ["O", 0.3557, 0.1806, 0.5922], ["Al", 0.4877, 0.2562, 0.6171], ["B", 0.6498, 0.0584, 0.7061], ["O", 0.6497, 0.8371, 0.9668], ["B", 0.5179, 0.6716, 0.7949], ["O", 0.6599, 0.3399, 0.5947], ["B", 0.8916, 0.1502, 0.7916], ["O", 0.7412, 0.3634, 0.7546], ["O", 0.0669, 0.3856, 0.6364], ["O", 0.8242, 0.3342, 0.6448], ["Al", 0.6942, 0.4415, 0.7248], ["O", 0.5034, 0.7892, 0.7936], ["Al", 0.6015, 0.9689, 0.8038], ["O", 0.8653, 0.6928, 0.9661], ["O", 0.5623, 0.7247, 0.6769], ["O", 0.5169, 0.2431, 0.9246], ["O", 0.001, 0.7977, 0.9257], ["O", 0.1716, 0.0108, 0.6316], ["O", 0.9025, 0.4291, 0.7929], ["O", 0.6627, 0.5766, 0.8557], ["Al", 0.3224, 0.9589, 0.7841], ["O", 0.7551, 0.4443, 0.691], ["O", 0.5349, 0.2931, 0.8607], ["B", 0.6462, 0.6128, 0.8285], ["B", 0.7245, 0.9945, 0.6055], ["B", 0.6109, 0.7917, 0.9057], ["Al", 0.6736, 0.0157, 0.9496], ["B", 0.0255, 0.1153, 0.7563], ["O", 0.6239, 0.0099, 0.8378], ["O", 0.5339, 0.6258, 0.8212], ["O", 0.7628, 0.0323, 0.7821], ["O", 0.0243, 0.5191, 0.67], ["O", 0.4895, 0.5174, 0.5943], ["O", 0.0291, 0.9939, 0.5928], ["B", 0.2607, 0.1169, 0.7439], ["B", 0.9979, 0.7681, 0.953], ["O", 0.1325, 0.2931, 0.9667], ["O", 0.9887, 0.1734, 0.9293], ["O", 0.6453, 0.5601, 0.7358], ["O", 0.6871, 0.8647, 0.5933], ["O", 0.9113, 0.62, 0.8431], ["B", 0.9776, 0.4102, 0.6521], ["B", 0.7075, 0.6831, 0.8774], ["O", 0.1889, 0.8057, 0.7668], ["O", 0.0108, 0.0293, 0.9661], ["O", 0.5219, 0.5906, 0.7735], ["O", 0.3442, 0.2585, 0.6401], ["Al", 0.4917, 0.6634, 0.9535], ["Al", 0.7403, 0.9709, 0.7446], ["B", 0.9207, 0.8172, 0.9066], ["O", 0.5327, 0.1352, 0.6356], ["O", 0.5215, 0.0512, 0.7839], ["Al", 0.5663, 0.1667, 0.7541], ["O", 0.9712, 0.451, 0.9664], ["O", 0.6521, 0.998, 0.6286], ["O", 0.5903, 0.3865, 0.644], ["Al", 0.7198, 0.4308, 0.8575], ["O", 0.3642, 0.6557, 0.5943], ["O", 0.128, 0.8159, 0.966], ["Al", 0.823, 0.4296, 0.6145], ["B", 0.1036, 0.3022, 0.6215], ["B", 0.8469, 0.6898, 0.6211], ["O", 0.8124, 0.6885, 0.8934], ["B", 0.6849, 0.0774, 0.8617], ["Al", 0.6495, 0.2762, 0.6665], ["O", 0.4649, 0.2542, 0.681], ["O", 0.1562, 0.3355, 0.5952], ["O", 0.1548, 0.8585, 0.5946], ["O", 0.9546, 0.5951, 0.7576], ["O", 0.9244, 0.0686, 0.737], ["Al", 0.926, 0.3089, 0.9428], ["B", 0.8932, 0.6626, 0.8172], ["O", 0.0422, 0.5956, 0.8794], ["O", 0.8304, 0.1516, 0.9693], ["B", 0.9468, 0.4772, 0.895], ["O", 0.8809, 0.222, 0.8136], ["O", 0.5224, 0.0027, 0.966], ["O", 0.3606, 0.0952, 0.7582], ["O", 0.6909, 0.9296, 0.917]]}, "definitions": "The barrier for holes is the channel's valence edge less the insulator's, and that for electrons is the insulator's conduction edge less the channel's. By our own rule, the glass's valence edge passes over one filled level for every 20 anions, which in oxides usually puts it 0.2 to 0.7 eV under the highest, and with nitrogen can put it further. Its conduction edge passes over up to as many empty levels that are spread over fewer than ten atoms.", "run_times": ["r²SCAN and HSE06 on the channel's crystal (8 atoms): 8 s on 16 vCPUs (Intel Xeon).", "melt, quench and vibrations of the glass with PET-MAD, 6 runs (125 atoms): 2,327 to 3,425 s each on 4 vCPUs (AMD EPYC).", "r²SCAN relaxation of the glass in the DFT code, 6 runs (125 atoms): 206 to 721 s each on 16 vCPUs (AMD EPYC, Intel Xeon).", "levels of the glass in the DFT code, once with HSE06 and twice with dielectric-dependent PBE0, 6 runs (125 atoms): 221 to 334 s each on 16 vCPUs (AMD EPYC).", "melt and quench of the insulator on the channel with PET-MAD, 10 runs (305 atoms): 788 to 6,338 s each on 16 vCPUs (AMD EPYC, Intel Xeon).", "r²SCAN relaxation of the stack in the DFT code, 10 runs (401 atoms): 216 to 737 s each on 16 vCPUs (AMD EPYC, Intel Xeon)."]}